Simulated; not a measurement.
{"formula": "Mg3Au2Zn4", "space_group": "C2/m", "property": "Mössbauer parameters", "of": {"nucleus": "197Au"}, "method": {"name": "r²SCAN", "program": "dft", "known_error": "Those of linear gold(I) were 11 to 38% too small, and those of square-planar gold(III) up to 1.9 mm/s off, most of all where the measured one is near zero."}, "notes": ["Spin–orbit coupling is left out, which can move the gradients at and beside Au. In our tests it moved some heavy elements' by next to nothing, and Bi's in Bi₂Se₃ by over half.", "The line was fitted to shifts from −1.47 to +2.45 mm/s, so one outside that range may be further off."], "structure": {"cell": {"a": 12.833, "b": 4.264, "c": 6.148, "beta": 109.34}, "sites": [["Mg", "2a", 0, 0, 0], ["Mg", "4i", 0.1417, 0, 0.511], ["Au", "4i", 0.3565, 0, 0.8209], ["Zn", "4i", 0.2539, 0, 0.1405], ["Zn", "4i", 0.465, 0, 0.2888]], "relaxed_in": "r²SCAN", "starting_structure": "a calculated one from the Alexandria database"}, "values": {"sites": {"Au": {"isomer_shift_mm_per_s": null, "quadrupole_splitting_mm_per_s": 1.45, "Vzz_1e21_V_per_m2": 13.7, "asymmetry": 0.12, "Vzz_axis": "towards a neighbouring Zn"}}}, "ground_state": {"method": "r²SCAN", "program": "dft", "energy_above_hull_meV_per_atom": 67, "magnetic_order": "none"}, "notes_on_the_results": {"notes": ["The parameters are for atoms at rest. Velocities are for the γ ray of 77.3 keV. The splitting has the sign of eQVzz, for the ground level's tabulated quadrupole moment Q of +547 mb (Stone, IAEA, INDC(NDS)-0833, 2021).", "At Au the isomer shift comes out as +4.63 mm/s.", "By Löwdin's projections in the DFT code, Au's d orbitals hold 9.80 electrons, and dxy + dx²−y² − (dxz + dyz)/2 − dz² is −0.02, with z along the axis of Vzz. These counts move charge from anions to cations, so they compare only between sites with like neighbours, and to about 0.03 electron. A positive imbalance makes Vzz more positive, but uneven p orbitals, which aren't counted, often outweigh it.", "The isomer shift is against a source in Pt, from the density at the nucleus by a straight line that is fitted to the measured shifts of 12 sites. It misses those by nearly a fifth of their range, so the shift isn't given as a value."]}, "run_times": {"this_property": ["r²SCAN single point with electric field gradients (9 atoms, 2,880 k-points): 56 s on 16 vCPUs (Intel Xeon).", "r²SCAN single point with electric field gradients on a coarser k-mesh as a check (9 atoms, 1,375 k-points): 2.8 min on 4 vCPUs (Intel Xeon).", "r²SCAN single point (9 atoms, 576 k-points): 14 s on 16 vCPUs (AMD EPYC).", "Together these used 30 vCPU-minutes."]}}